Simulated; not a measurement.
{"formula": "BaSi", "space_group": "Cmcm", "property": "vacancy", "of": {"defect": "Ba vacancy", "charge": 0}, "method": {"name": "r²SCAN supercell, relaxed in a fixed cell", "program": "dft", "known_error": "In 25 pure metals the vacancy's energy was 0.3 eV from the measured one on average and up to 1.1 eV off; no alloy or metallic compound was checked, and of magnetic compounds only two oxides, whose O vacancies were 0.3 and 0.9 eV too high."}, "notes": ["It is in a supercell of 48 atoms that repeats every 12.1 Å.", "Its cell was run without spin, so no moment was looked for.", "In the compound the chemical potential of Ba is at most its element's, and wherever it is lower, the vacancy costs less by as much."], "caution": "The crystal's structure or ground state is in some doubt; see the notes after the results.", "values": {"formation_energy_with_its_atom_put_in_its_element_eV": 1.99, "the_same_with_no_atom_moved_eV": 2.32, "element_as": "bcc Ba (space group Im-3m)", "change_of_net_moment_muB": null}, "structure": {"cell": {"a": 5.063, "b": 12.053, "c": 4.146}, "sites": [["Ba", "4c", 0, 0.1392, 0.25], ["Si", "4c", 0, 0.4425, 0.25]], "relaxed_in": "r²SCAN", "starting_structure": "a measured one from the Crystallography Open Database"}, "ground_state": {"method": "r²SCAN", "program": "dft", "energy_above_hull_meV_per_atom": 0, "magnetic_order": "none"}, "notes_on_the_results": {"notes": ["Relaxing moves the nearest atoms: 7 Si by 0.08 to 0.18 Å outwards; 2 Ba by 0.22 Å inwards.", "A learned potential (PET-OMat) gave DFT its first guess, and found no other low minimum by pushing the atoms around this vacancy.", "The remaining notes are on the crystal's structure and ground state.", "Learned potentials relaxed some other structures of this formula and put them higher, and DFT didn't calculate them, so one may still be lower."]}, "run_times": {"this_property": ["The learned potential PET-OMat, relaxations of a supercell with a vacancy (47 atoms, 1 defect position): 18 s on 16 vCPUs (Intel Xeon).", "r²SCAN relaxation in a fixed cell, 2 runs (16 k-points, 4 steps): 22 s (47 atoms) and 24 s (48 atoms) on 16 vCPUs (AMD EPYC).", "r²SCAN single point, 2 runs (4 atoms): 5 s (192 k-points) and 13 s (1,152 k-points) on 4 vCPUs (AMD EPYC).", "r²SCAN single point, 2 runs (47 atoms): 17 s (16 k-points) and 59 s (96 k-points) on 16 vCPUs (AMD EPYC).", "Together these used 39 vCPU-minutes.", "Its runs, timed or not, include those on the perfect crystal, but not any shared ones behind its element's energy."]}}